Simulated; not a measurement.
{"formula": "Cu2HgGeS4", "space_group": "Pmn2_1", "property": "point defect", "of": {"defect": "Hg vacancy"}, "method": {"name": "r²SCAN supercell at one k-point, searched from several starting structures in PBEsol, corrected for its size, and set against HSE06's band edges", "program": "VASP 6.6.1, with our DFT code for the band edges and the permittivity, and pydefect 0.10.1 for the correction", "known_error": "This sort of defect wasn't checked systematically, but donors' levels deeper than 0.1 eV were 0.4 eV from measured ones on average, and anion vacancies' 0.6 eV; formation energies were 0.5 eV off for Schottky and Frenkel pairs, nearly all in halides, and a like calculation of neutral oxygen vacancies was 0.8 eV off."}, "notes": ["Charges from +2 to −2 were calculated, in a supercell of 64 atoms whose images lie 11.9 Å apart. There, at one mean-value k-point, away from Γ, VASP relaxed 21 defect structures with PBEsol, and then, with r²SCAN, the best at each charge that the defect held. A relaxation stops, often at its first step in the second functional, once it is predicted to gain under 4 meV more in the first or 8 meV in the second, and that gain is counted. One that runs out of steps may have up to 50 meV left. The size correction (after Kumagai and Oba) uses a static permittivity of 11.6 to 15.2 by axis, from our DFT code's perturbation theory with r²SCAN. That functional gives this crystal a direct gap of only 0.36 eV, so the permittivity is a rough one, from a coarse k-mesh that avoids the points of high symmetry.", "At a charge of 0 or above, the vacancy's holes can bond the anions around it in many ways. So further starting structures brought those anions together, or moved one towards the empty site. The most promising new structures, if any, were also relaxed in r²SCAN, and count where it finds them clearly lower. A still lower one isn't ruled out.", "Only the nearest neighbours are listed, so longer bonds may be left out.", "The remaining notes are on the crystal's structure and ground state.", "r²SCAN puts Cu's and Ag's filled d levels too high, so such a compound's gap is typically 0.6 to 1.1 eV too narrow, and can close."], "caution": "Some of these results are doubtful; see the notes after them.", "values": {"host_band_gap_eV": 1.19, "stable_charges": [0, -1, -2], "further_charges_may_be_stable": true, "transition_levels": [{"charges": "0/-1", "above_valence_band_eV": 0.05, "below_conduction_band_eV": 1.13, "kind": "shallow acceptor"}, {"charges": "-1/-2", "above_valence_band_eV": 0.2, "below_conduction_band_eV": 0.99, "kind": "shallow acceptor"}], "formation_energy_with_fermi_level_at_valence_band_top_eV": {"0": 2.06, "-1": 2.11, "-2": 2.31}, "formation_energy_with_fermi_level_in_mid_gap_eV": 1.13, "growth_for_these_energies": {"favours_the_defect": "most", "chemical_potentials_from_elements_at_0_K_eV": {"Hg": 0.0}, "in_equilibrium_with": ["elemental Hg"]}}, "structure": {"cell": {"a": 7.704, "b": 6.544, "c": 6.316}, "sites": [["Cu", "4b", 0.2495, 0.1698, 0], ["Hg", "2a", 0, 0.3448, 0.4947], ["Ge", "2a", 0, 0.6776, 0.0033], ["S", "2a", 0, 0.3432, 0.091], ["S", "2a", 0, 0.7088, 0.6479], ["S", "4b", 0.2297, 0.8446, 0.1382]], "relaxed_in": "r²SCAN", "starting_structure": "a calculated one from the Materials Project"}, "ground_state": {"method": "r²SCAN", "program": "our DFT code", "energy_above_hull_meV_per_atom": 1, "magnetic_order": "none"}, "notes_on_the_results": {"notes": ["Aligned by the mean electrostatic potential, HSE06's valence-band top lies 0.65 eV below r²SCAN's, and its conduction-band bottom 0.16 eV above r²SCAN's, whose gap is 0.38 eV with the supercell's settings. These values leave out spin–orbit coupling, which narrows the ground state's gap by 0.02 eV. Unless it is said below, a deep level stays put while those edges move, so its depth changes by that edge's shift.", "The level (0/−1) is shallow: no deeper state of its hole was found by a search that began in PBEsol, and a hydrogen-like model with a calculated band mass of 0.66 free-electron masses binds it by roughly 0.051 eV. The level (−1/−2) is shallow: no deeper state of its hole was found by a search that began in PBEsol, and a hydrogen-like model with a calculated band mass of 0.66 free-electron masses binds it by roughly 0.2 eV.", "At a charge of −2, its 4 nearest S (at first 2.55 to 2.59 Å away) move about 0.15 Å inwards.", "At a charge of 0 it or the atoms near it can rearrange, but the best such structure that was found misses being stable by 0.19 eV where it comes nearest: one S atom nearby moves 1.1 Å towards the site, and then has 1 S at 2.14 Å, 1 Cu at 2.26 Å and 1 Ge at 2.40 Å, while one other S atom moves 1.0 Å towards the site.", "These energies put the crystal 1 meV per atom above its competing phases of other formulas, which is within the functional's error, so it is taken as level with them, which narrows the chemical potentials' range or fixes them.", "With the Fermi level at the conduction-band bottom, Cu on Hg's site and a distant vacancy of Cu together cost 0.6 eV less, so there this vacancy may turn into such a pair.", "With the Fermi level less than 0.03 eV below the conduction-band bottom its energy is below zero, so it would form until it had pushed the Fermi level back.", "Another form of this crystal is 2 meV per atom lower, so this one may be unstable to a distortion that this supercell can't hold."]}, "run_times": {"this_property": ["Our DFT code, r²SCAN single point (16 atoms, 36 k-points): 14 s on 4 vCPUs (AMD EPYC).", "Our DFT code, HSE06 single point with band energies (16 atoms, 54 k-points, bands at 1 k-point): 3.7 min on 16 vCPUs (AMD EPYC).", "Our DFT code, r²SCAN single point with band energies (16 atoms, 64 k-points, bands at 4 k-points): 24 s on 4 vCPUs (AMD EPYC).", "Our DFT code, r²SCAN DFPT permittivity and Born charges with their ground state (16 atoms, 36 k-points): 5.1 min on 16 vCPUs (AMD EPYC).", "Our DFT code, r²SCAN DFPT Γ-point phonons with their ground state (16 atoms, 36 k-points): 39 min on 16 vCPUs (AMD EPYC).", "pydefect, finite-size charge corrections, 13 runs: 2 s each on 4 vCPUs, summing to 26 s.", "Its runs, timed or not, include those on the perfect crystal, and any on an element, but not those behind its hull of competing phases."]}}